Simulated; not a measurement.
{"formula": "BiScS3", "space_group": "P2_1/m", "property": "self-trapping of a carrier as a small polaron", "of": {"carrier": "electron"}, "method": {"name": "r²SCAN+rVV10 supercell at one k-point, searched from several distortions in PBEsol, with the carrier's self-interaction avoided by taking its energy from an orbital of the distorted, neutral cell and its forces from a run with a twentieth of it", "program": "VASP 6.6.1, with our DFT code for the permittivities", "known_error": "In 34 cases in oxides and halides, of which only three were free holes, it agreed with measurement on whether a carrier traps itself."}, "notes": ["A starting distortion around a single atom was calculated for Sc and Bi, and for no other element.", "Only a few of the crystal's bonds and sites were distorted, so a trap elsewhere isn't ruled out.", "The values leave out spin–orbit coupling.", "The remaining notes are on the crystal's structure and ground state.", "Without spin–orbit coupling, the gap in r²SCAN+rVV10 of a compound of Pb, Bi or Po can be far wider than the real one, as it is in PbTe and Bi₂Te₃.", "With spin–orbit coupling a gap in r²SCAN+rVV10 is usually too narrow, so it needn't be nearer the real one than the gap without."], "structure": {"cell": {"a": 6.365, "b": 3.831, "c": 10.6, "beta": 103.85}, "sites": [["Bi", "2e", 0.1316, 0.25, 0.1599], ["Sc", "2e", 0.2622, 0.25, 0.5174], ["S", "2e", 0.5184, 0.25, 0.3557], ["S", "2e", 0.7262, 0.25, 0.9698], ["S", "2e", 0.9536, 0.25, 0.6301]], "relaxed_in": "r²SCAN+rVV10", "starting_structure": "a calculated one from the Alexandria database"}, "values": {"trapping_energy_eV": 0.0}, "ground_state": {"method": "r²SCAN+rVV10", "program": "our DFT code", "energy_above_hull_meV_per_atom": 50, "magnetic_order": "none"}, "notes_on_the_results": {"notes": ["The supercell has 50 atoms, and its images lie 10.0 Å apart. In that cell, at one mean-value k-point, away from Γ, VASP relaxed five starting distortions with PBEsol, in which none bound the electron, and then the likeliest of them with r²SCAN+rVV10. In r²SCAN+rVV10, at that k-point, the undistorted cell's lowest empty orbital is 50% on Sc, 40% on Bi and 10% on S, counting only what lies within spheres about the atoms, which would miss much of it if it is s-like.", "No self-trapped electron was found. From the likeliest starting structure it spread too far to count as localised in both functionals, even when the forces that it exerts on the atoms were artificially increased. So the trapping energy is given as 0. A large polaron, wider than the cell, isn't ruled out."]}, "run_times": {"this_property": ["Our DFT code, r²SCAN single point, 2 runs (10 atoms): 9 s (36 k-points) and 20 s (150 k-points) on 4 vCPUs (AMD EPYC).", "Our DFT code, r²SCAN single point with band energies (10 atoms, 36 k-points, bands at 101 k-points): 8 s on 16 vCPUs (AMD EPYC).", "Our DFT code, r²SCAN single point with band energies, 2 runs (10 atoms, 36 k-points): 10 s (bands at 24 k-points) and 13 s (bands at 10 k-points) on 4 vCPUs (AMD EPYC).", "Our DFT code, r²SCAN DFPT Γ-point phonons, permittivity and Born charges with their ground state (10 atoms, 60 k-points, further k-points of its own for the field's response): 32 s on 16 vCPUs (AMD EPYC)."]}}